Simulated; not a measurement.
{"material": "amorphous SiO₂/largely crystalline HfO₂ with an oxide layer of 75% W and 25% Rb", "family": "dipole layers between amorphous silica and largely crystalline hafnia", "design": {"dopant": "W", "codopant": "Rb", "share": 25}, "added_cations_1e14_per_cm2": {"Rb": 1.81, "W": 5.44}, "method": "Learned potentials made this structure. NEP89 quenched the two films, and PET-MAD relaxed them, and then, with every mass set to 25 u, melted the middle of the stack at 5000 K, held it at 3200 K for 4.5 ps, cooled it to 1400 K in 9 ps and then to 100 K, and relaxed it. r²SCAN at 500 eV (PAW, Γ point, dipole correction) then relaxed it for up to 12 steps, towards 0.12 eV/Å. Atoms tagged 0 stayed where the potentials put them, and those tagged 2 moved as one body. The undoped stacks' and crystalline oxides' values were calculated beforehand in the DFT code, with the same PAW files. A threshold shift is the vacuum step of a blank, which is the same stack with a layer of HfO₂, less this stack's.", "check_against_measurements": "This method missed its check: for six elements, differences between mean shifts were 0.32 V off, where 0.25 was allowed and predicting no change gives 0.44. That supports a large change's direction, and not its size. The other quantities are unchecked. No measured shift was compared for Rb. No measured shift was compared for W.", "limits": "There is no silicon channel, gate metal or fixed charge, and the layer was put at the interface by hand. The potentials have no explicit long-range electrostatics. PET-MAD's energies favour large dipoles more than r²SCAN's do, so it probably exaggerates differences between layers. The slab's free faces can set its gap. The melt's height is fixed by an assumed volume for each oxide, which the added thickness mostly repeats.", "note": "This is one small glass. Its step scatters from glass to glass by 0.6 to 1.2 V, depending on the layer, so only the mean of many is a prediction. A state's shares are as the DFT code divides it among the atoms, and another division would give other shares.", "zero_of_the_shifts": "The blank only adds HfO₂ to HfO₂, which should shift nothing, yet its vacuum step lies 0.26 ± 0.05 V from that of the stack with no layer, for an unknown cause. So the zero of these shifts is unsure by about that much, and those from the blank were mostly more negative than the measured ones.", "threshold_shift_of_all_cells_V": {"mean": -0.943, "standard_error": 0.091, "cells": 125, "mean_from_the_stack_with_no_layer": -0.665}, "r2SCAN": {"vacuum_step_hafnia_less_silica_eV": 0.218, "slab_gap_eV": 2.518, "highest_filled_state_shares": {"O": 0.94, "Si": 0.0, "Hf": 0.06, "W": 0.0, "Rb": 0.0}, "lowest_empty_state_shares": {"O": 0.38, "Si": 0.01, "Hf": 0.02, "W": 0.59, "Rb": 0.0}, "threshold_shift_V": -1.184, "largest_force_left_eV_per_angstrom": 0.11, "dopants": {"Rb": {"effective_coordination_number": 6.77, "oxygen_bond_angstrom": 2.964, "share_of_its_oxygens_on_Si": 0.54, "share_of_its_oxygens_on_Hf": 0.31}, "W": {"effective_coordination_number": 4.66, "oxygen_bond_angstrom": 1.851, "share_of_its_oxygens_on_Si": 0.18, "share_of_its_oxygens_on_Hf": 0.54}}, "Si_O_Si_bridges": 43, "oxygens_on_one_Si": 10, "O_O_bonds": 0}, "HSE06_on_that_structure": {"vacuum_step_hafnia_less_silica_eV": 0.153, "slab_gap_eV": 3.555}, "structure_from_the_learned_potentials": {"cell_angstrom": [10.5, 10.5, 30.0], "elements": "O Si Si Si O O O Si O O O O O O O Si O O Si Si O O Si O O Si O O Si O Si O Si O Si O O O Si O O O O O Si Si O O O Si O O O O Si O O Si O O O O O Si O Si O Si Si Si O O O O Hf O O O Hf Hf O Hf O Hf Hf O O Hf O O O O Hf O O O O Hf Hf O O O Hf O O Hf O O O O Hf O Hf Hf O O Hf Hf Hf O O O O O O O O O Hf O O Hf Hf Hf Hf O O O O Hf O O O O W O W O O O O O O O W O O O O Rb O Rb O O W W O O W O O", "tags": "000101011001010100111011011100010111100000010000100101010111101011000101121212111112222212121112122222221121222112121211212212111121221211222111111111111111111111111111111", "positions_angstrom": [[7.743, 0.365, 5.426], [9.655, 6.299, 8.045], [7.18, 1.645, 6.302], [9.399, 6.126, 15.337], [1.966, 5.513, 5.629], [2.506, 3.352, 9.553], [10.245, 7.582, 7.26], [2.537, 9.588, 10.184], [2.907, 0.686, 10.258], [6.762, 8.245, 5.232], [7.498, 1.3, 7.88], [7.651, 9.387, 12.65], [8.402, 5.485, 7.395], [8.834, 7.554, 14.808], [0.429, 5.288, 7.967], [0.869, 8.44, 12.528], [3.124, 0.401, 6.653], [3.268, 7.054, 7.391], [0.658, 5.827, 17.578], [0.123, 6.37, 10.755], [5.611, 5.352, 16.076], [9.973, 4.476, 5.675], [3.325, 6.811, 10.687], [3.716, 6.052, 12.094], [5.882, 6.712, 7.219], [0.045, 4.472, 12.929], [10.26, 7.475, 11.874], [7.394, 10.214, 9.994], [1.796, 0.036, 7.523], [5.55, 1.588, 6.102], [4.544, 6.226, 7.977], [3.593, 8.428, 10.63], [3.195, 3.532, 8.069], [9.525, 6.66, 9.593], [0.046, 1.578, 12.259], [1.195, 0.993, 13.31], [4.143, 2.55, 15.512], [1.057, 1.199, 8.417], [6.973, 10.341, 8.428], [4.412, 6.795, 5.093], [4.245, 4.676, 7.595], [9.366, 8.758, 5.241], [4.045, 2.17, 8.178], [1.732, 6.529, 10.36], [7.913, 9.271, 5.821], [8.308, 4.665, 5.997], [7.144, 5.593, 5.194], [2.264, 9.379, 8.568], [10.293, 4.928, 11.384], [2.872, 6.86, 5.813], [5.365, 10.351, 8.07], [4.43, 6.246, 9.601], [7.734, 9.245, 7.47], [6.96, 1.189, 12.263], [6.051, 6.814, 5.608], [0.804, 2.108, 10.943], [7.751, 3.126, 5.971], [7.9, 0.042, 11.533], [2.034, 7.533, 13.174], [7.352, 9.517, 15.454], [5.355, 0.062, 16.672], [1.903, 3.441, 7.057], [9.665, 5.271, 13.993], [0.908, 4.65, 6.534], [1.358, 9.405, 11.303], [2.67, 6.053, 13.431], [0.64, 10.018, 6.552], [0.274, 8.526, 6.061], [4.538, 0.976, 7.22], [1.827, 1.847, 9.766], [1.712, 7.989, 5.423], [0.001, 6.479, 18.944], [8.53, 7.561, 21.059], [2.093, 5.846, 23.086], [1.69, 7.683, 19.534], [10.066, 2.35, 22.88], [1.583, 2.602, 15.427], [2.094, 9.346, 23.089], [10.216, 2.328, 20.721], [4.717, 5.78, 20.657], [3.986, 8.158, 16.448], [9.538, 5.91, 20.712], [2.141, 6.493, 17.881], [3.559, 9.345, 24.486], [6.224, 0.602, 23.384], [7.339, 2.353, 23.087], [4.811, 5.851, 22.902], [6.224, 7.6, 23.385], [9.441, 0.573, 11.62], [4.854, 0.599, 24.859], [8.502, 2.659, 19.676], [7.67, 4.102, 24.903], [9.485, 9.208, 20.923], [3.36, 7.33, 20.483], [2.938, 1.038, 17.772], [7.336, 9.351, 23.09], [3.672, 0.515, 20.552], [3.559, 2.344, 24.486], [8.816, 2.35, 24.467], [10.108, 7.6, 24.834], [7.668, 0.603, 24.902], [10.065, 5.849, 22.879], [3.558, 5.845, 24.484], [4.811, 9.35, 22.903], [0.616, 7.518, 21.259], [1.956, 0.364, 19.547], [2.411, 7.594, 24.903], [8.823, 0.655, 20.945], [2.411, 4.095, 24.902], [4.855, 7.596, 24.86], [0.98, 0.595, 23.367], [1.002, 2.094, 19.109], [4.666, 2.537, 20.831], [0.979, 4.095, 23.365], [6.164, 0.669, 21.271], [2.411, 0.595, 24.907], [6.82, 9.341, 17.642], [8.816, 5.849, 24.467], [2.015, 2.903, 17.396], [0.246, 4.185, 21.167], [10.11, 4.097, 24.835], [0.566, 4.25, 17.597], [10.107, 0.6, 24.835], [4.855, 4.099, 24.861], [5.845, 7.557, 21.255], [4.812, 2.352, 22.904], [6.585, 1.771, 14.94], [7.888, 0.636, 17.979], [5.266, 9.365, 20.66], [5.864, 2.046, 19.259], [2.094, 2.344, 23.089], [7.112, 5.462, 17.826], [0.979, 7.596, 23.365], [8.815, 9.349, 24.467], [3.928, 6.037, 16.866], [7.338, 5.85, 23.088], [5.941, 4.088, 21.293], [0.907, 0.732, 21.297], [7.669, 7.6, 24.901], [6.224, 4.101, 23.385], [10.064, 9.35, 22.88], [3.378, 4.212, 17.396], [2.542, 9.2, 18.4], [8.109, 5.28, 19.517], [3.77, 9.843, 17.035], [8.469, 5.364, 16.357], [5.733, 3.465, 15.524], [3.345, 5.948, 14.859], [5.211, 10.084, 13.853], [6.734, 3.428, 17.033], [7.181, 7.47, 17.544], [10.07, 2.927, 13.01], [2.972, 10.491, 15.361], [1.619, 4.822, 13.207], [9.311, 9.403, 14.978], [3.53, 4.074, 20.473], [0.283, 6.464, 16.142], [7.245, 9.587, 19.73], [0.23, 9.198, 13.778], [5.262, 3.354, 11.369], [6.188, 4.072, 13.944], [6.137, 7.121, 13.845], [4.993, 9.297, 18.639], [3.586, 2.086, 13.066], [6.779, 0.272, 13.995], [7.436, 1.189, 19.625], [8.904, 0.546, 14.339], [5.167, 5.886, 18.67], [2.627, 1.528, 14.391], [10.038, 9.612, 16.508], [0.429, 9.388, 19.538]]}, "structure_after_r2SCAN": {"cell_angstrom": [10.5, 10.5, 30.0], "elements": "O Si Si Si O O O Si O O O O O O O Si O O Si Si O O Si O O Si O O Si O Si O Si O Si O O O Si O O O O O Si Si O O O Si O O O O Si O O Si O O O O O Si O Si O Si Si Si O O O O Hf O O O Hf Hf O Hf O Hf Hf O O Hf O O O O Hf O O O O Hf Hf O O O Hf O O Hf O O O O Hf O Hf Hf O O Hf Hf Hf O O O O O O O O O Hf O O Hf Hf Hf Hf O O O O Hf O O O O W O W O O O O O O O W O O O O Rb O Rb O O W W O O W O O", "tags": "000101011001010100111011011100010111100000010000100101010111101011000101121212111112222212121112122222221121222112121211212212111121221211222111111111111111111111111111111", "positions_angstrom": [[7.743, 0.365, 5.426], [9.655, 6.299, 8.045], [7.18, 1.645, 6.302], [8.96, 6.391, 15.112], [1.966, 5.513, 5.629], [2.5, 3.376, 9.54], [10.245, 7.582, 7.26], [2.449, 9.643, 10.193], [2.826, 0.736, 10.283], [6.762, 8.245, 5.232], [7.498, 1.3, 7.88], [7.477, 9.556, 12.651], [8.402, 5.485, 7.395], [8.407, 7.794, 14.523], [0.429, 5.288, 7.967], [0.666, 8.608, 12.475], [3.124, 0.401, 6.653], [3.268, 7.054, 7.391], [0.121, 6.131, 17.363], [-0.026, 6.498, 10.718], [5.144, 5.578, 15.995], [9.973, 4.476, 5.675], [3.172, 6.865, 10.651], [3.458, 6.105, 12.071], [5.882, 6.712, 7.219], [-0.308, 4.638, 12.834], [10.093, 7.598, 11.823], [7.321, 10.182, 9.984], [1.796, 0.036, 7.523], [5.55, 1.588, 6.102], [4.544, 6.226, 7.977], [3.48, 8.473, 10.667], [3.195, 3.532, 8.069], [9.415, 6.781, 9.527], [-0.164, 1.76, 12.138], [0.934, 1.195, 13.194], [3.811, 2.852, 15.293], [1.057, 1.199, 8.417], [6.973, 10.341, 8.428], [4.412, 6.795, 5.093], [4.245, 4.676, 7.595], [9.366, 8.758, 5.241], [4.045, 2.17, 8.178], [1.577, 6.626, 10.295], [7.913, 9.271, 5.821], [8.308, 4.665, 5.997], [7.144, 5.593, 5.194], [2.264, 9.379, 8.568], [10.029, 5.061, 11.267], [2.872, 6.86, 5.813], [5.365, 10.351, 8.07], [4.322, 6.289, 9.598], [7.734, 9.245, 7.47], [6.759, 1.323, 12.096], [6.051, 6.814, 5.608], [0.639, 2.248, 10.823], [7.751, 3.126, 5.971], [7.746, 0.161, 11.497], [1.839, 7.716, 13.116], [6.969, 9.774, 15.297], [4.859, 0.251, 16.394], [1.903, 3.441, 7.057], [9.232, 5.432, 13.835], [0.908, 4.65, 6.534], [1.196, 9.507, 11.221], [2.362, 6.191, 13.357], [0.64, 10.018, 6.552], [0.274, 8.526, 6.061], [4.538, 0.976, 7.22], [1.764, 1.897, 9.771], [1.712, 7.989, 5.423], [-0.582, 6.81, 18.687], [7.937, 7.946, 20.82], [1.452, 6.238, 22.857], [1.09, 8.022, 19.303], [9.425, 2.743, 22.65], [1.232, 2.916, 15.173], [1.452, 9.739, 22.86], [9.627, 2.7, 20.492], [4.114, 6.145, 20.475], [3.387, 8.395, 16.3], [8.973, 6.303, 20.512], [1.612, 6.746, 17.72], [2.918, 9.737, 24.257], [5.582, 0.994, 23.155], [6.698, 2.746, 22.858], [4.17, 6.244, 22.673], [5.582, 7.992, 23.156], [9.267, 0.716, 11.514], [4.213, 0.991, 24.63], [7.934, 3.033, 19.408], [7.028, 4.494, 24.674], [8.874, 9.599, 20.684], [2.751, 7.674, 20.249], [2.357, 1.31, 17.505], [6.695, 9.744, 22.86], [3.073, 0.889, 20.317], [2.918, 2.737, 24.257], [8.175, 2.742, 24.238], [9.467, 7.993, 24.605], [7.027, 0.995, 24.673], [9.423, 6.242, 22.65], [2.917, 6.238, 24.255], [4.17, 9.743, 22.674], [0.008, 7.894, 21.02], [1.358, 0.692, 19.32], [1.77, 7.987, 24.674], [8.221, 1.052, 20.72], [1.77, 4.488, 24.673], [4.213, 7.989, 24.63], [0.338, 0.988, 23.138], [0.415, 2.422, 18.875], [4.06, 2.918, 20.6], [0.338, 4.487, 23.135], [5.565, 1.076, 21.033], [1.77, 0.987, 24.678], [6.303, 9.668, 17.458], [8.175, 6.241, 24.238], [1.412, 3.193, 17.177], [-0.347, 4.556, 20.935], [9.468, 4.489, 24.606], [-0.01, 4.556, 17.333], [9.465, 0.992, 24.606], [4.213, 4.491, 24.632], [5.229, 7.948, 21.032], [4.171, 2.744, 22.674], [6.181, 2.014, 14.723], [7.318, 0.993, 17.758], [4.668, 9.756, 20.455], [5.284, 2.451, 19.015], [1.453, 2.736, 22.86], [6.633, 5.791, 17.646], [0.337, 7.989, 23.136], [8.174, 9.742, 24.238], [3.414, 6.249, 16.803], [6.697, 6.243, 22.858], [5.338, 4.462, 21.062], [0.299, 1.092, 21.059], [7.028, 7.992, 24.672], [5.582, 4.493, 23.156], [9.423, 9.742, 22.65], [2.841, 4.421, 17.28], [1.989, 9.51, 18.207], [7.558, 5.608, 19.353], [3.241, 10.102, 16.838], [7.997, 5.741, 16.177], [5.417, 3.779, 15.362], [2.983, 6.058, 14.791], [4.874, 10.337, 13.54], [6.459, 3.669, 16.809], [6.64, 7.791, 17.375], [9.759, 3.088, 12.848], [2.607, 10.743, 15.106], [1.244, 5.037, 13.129], [8.961, 9.62, 14.778], [2.917, 4.458, 20.285], [-0.152, 6.752, 15.892], [6.671, 9.972, 19.53], [-0.045, 9.391, 13.664], [5.192, 3.533, 11.321], [5.991, 4.407, 13.833], [5.698, 7.393, 13.787], [4.439, 9.653, 18.435], [3.221, 2.401, 12.815], [6.428, 0.49, 13.867], [6.849, 1.581, 19.39], [8.594, 0.799, 14.248], [4.664, 6.186, 18.498], [2.375, 1.858, 14.224], [9.638, 9.744, 16.34], [-0.168, 9.742, 19.296]]}, "run_times": ["melt and quench of 2 cells with the learned potential PET-MAD, 64 runs (171 atoms): 2,789 to 5,677 s each on 4 vCPUs (AMD EPYC, Intel Xeon).", "r²SCAN relaxation, 128 runs (171 atoms): 146 to 1,477 s each on 16 vCPUs (AMD EPYC, Intel Xeon).", "HSE06 single point, 4 runs (171 atoms): 483 to 1,180 s each on 16 vCPUs (AMD EPYC, Intel Xeon)."]}